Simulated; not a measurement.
{"formula": "Cs2SrP2O7", "space_group": "C2/c", "property": "point defect", "of": {"defect": "O vacancy", "site": ["O", "8f", 0.1208, 0.4145, 0.4281]}, "method": {"name": "r²SCAN supercell at one k-point, searched from several starting structures in PBEsol, corrected for its size, and set against HSE06's band edges", "program": "VASP 6.6.1, with our DFT code for the band edges and the permittivity, and pydefect 0.10.1 for the correction", "known_error": "Seven anion vacancies' levels were 0.6 eV from measured ones on average; formation energies were 0.5 eV off for Schottky and Frenkel pairs, nearly all in halides, and a like calculation of neutral oxygen vacancies was 0.8 eV off."}, "notes": ["Only the nearest neighbours are listed, so longer bonds may be left out.", "The remaining notes are on the crystal's structure and ground state.", "The gap in r²SCAN is typically 20 to 30% too narrow, by our tests."], "caution": "Some of these results are doubtful; see the notes after them.", "structure": {"cell": {"a": 10.58, "b": 6.079, "c": 13.522, "beta": 106.37}, "sites": [["Cs", "8f", 0.144, 0.2737, 0.6666], ["Sr", "4c", 0.25, 0.25, 0], ["P", "8f", 0.0351, 0.232, 0.3676], ["O", "4e", 0, 0.3278, 0.25], ["O", "8f", 0.0975, 0.2096, 0.1099], ["O", "8f", 0.1059, 0.0132, 0.3699], ["O", "8f", 0.1208, 0.4145, 0.4281]], "relaxed_in": "r²SCAN", "starting_structure": "a measured one from the Crystallography Open Database"}, "values": {"stable_charges": null, "transition_levels": null, "formation_energy_with_fermi_level_at_valence_band_top_eV": null, "formation_energy_with_fermi_level_in_mid_gap_eV": null}, "ground_state": {"method": "r²SCAN", "program": "our DFT code", "energy_above_hull_meV_per_atom": 0, "magnetic_order": "none"}, "notes_on_the_results": {"notes": ["Charges from +2 to −2 were calculated, in a supercell of 72 atoms whose images lie 10.5 Å apart. There, at one mean-value k-point, away from Γ, VASP relaxed eleven defect structures with PBEsol, and then, with r²SCAN, the best at each charge that the defect held. A relaxation stops, often at its first step in the second functional, once it is predicted to gain under 4 meV more in the first or 8 meV in the second, and that gain is counted. One that runs out of steps may have up to 50 meV left. The size correction (after Kumagai and Oba) uses a static permittivity of 6.5 to 9.7 by axis. Of three sites it is on the one that is lowest at a charge of +2, by 1.52 and 1.62 eV in PBEsol. Its other charges were started only there, and on another site its levels may differ. Of the four sites that O has, only three were calculated.", "The band edges are HSE06's, by our DFT code, 6.7 eV apart. Aligned by the mean electrostatic potential, HSE06's valence-band top lies 0.83 eV below r²SCAN's, and its conduction-band bottom 0.20 eV above r²SCAN's, whose gap is 5.72 eV with the supercell's settings. Unless it is said below, a deep level stays put while those edges move, so its depth changes by that edge's shift.", "The defect's levels aren't settled, since at a charge of −2 the whole cell rearranged. Started from the same rearrangement, the perfect supercell gains nothing that matters in PBEsol, so the rearrangement is the defect's own, and reaches too far for this cell.", "The study goes on without counting those runs of the defect, so none of the numbers below is settled. That leaves no calculated state at a charge of −2, though one there may be stable. It may lie far lower, so any formation energy below may be far too high, and any charge beyond those that were calculated is a guess. As the Fermi level rises through the gap, the defect's charge goes from +2 to +1, then 0, then −1. (+2/+1) lies 2.54 eV above the valence-band top and 4.20 eV below the conduction-band bottom. (+1/0) lies 2.56 eV above the valence-band top and 4.19 eV below the conduction-band bottom. (0/−1) lies 6.02 eV above the valence-band top and 0.72 eV below the conduction-band bottom.", "At a charge of +2, one O atom nearby moves 1.0 Å towards the site, and then has 2 P at 1.64 to 1.67 Å, while one other O atom moves 0.6 Å towards the site. At a charge of +1, with one unpaired electron and 85% of the atoms' spin on one P and two O, its nearest P (at first 1.52 Å away) moves about 0.25 Å outwards. At a charge of 0, its nearest P (at first 1.52 Å away) moves about 0.05 Å inwards. At a charge of −1, with one unpaired electron and 50% of the atoms' spin on one P, its nearest P (at first 1.52 Å away) moves by under 0.05 Å on average.", "Formation energy, not settled: 1.20 eV with the Fermi level in mid-gap (−3.90 eV at the valence-band top and 0.48 eV at the conduction-band bottom), under the conditions of growth that favour the defect most, with a chemical potential, counted from the element at 0 K, of −3.74 eV for O, in equilibrium with solid Sr₃(PO₄)₂ from the Materials Project, solid Cs₃P₇ from the Materials Project and solid Cs₃PO₄ from the Materials Project. Under the conditions that favour it least, it costs 2.64 eV more. Where the energy is below zero, the defect would form until it had moved the Fermi level.", "At a charge of +1 the defect can capture an electron from the conduction-band bottom, which frees 4.19 eV. Its luminescence isn't settled, since its levels aren't, so these numbers are only for information. The atoms then move, by 5.3 amu^½ Å in mass-weighted distance, and give 1.67 eV to phonons, so the emission peaks at 2.51 eV. Of that relaxation, 0.43 eV is the correction for the cell's size, mostly for the ions' polarisation beyond it. The motion and its forces are only those within the cell. By the forces that set off that motion, the phonons' mean energy is 78 meV, and so the Huang–Rhys factor is 21. That makes the band 0.85 eV wide at half its height in the cold, and 0.90 eV at 300 K. The two states' parabolas cross 0.94 eV up, which is the classical barrier to capture without light. Any error in HSE06's gap passes into these energies.", "At a charge of −2 at least one starting structure didn't settle, or rearranged the whole cell, and is left out.", "These further numbers aren't settled. A state at a charge of −2 isn't counted, since the whole cell rearranged. If it is counted, then by r²SCAN's own states, at +2, +1, 0, −1 and −2, (0/−2) lies 0.72 eV below the conduction-band bottom."]}, "run_times": {"this_property": ["Our DFT code, r²SCAN single point (24 atoms, 30 k-points): 20 s on 4 vCPUs (Intel Xeon).", "Our DFT code, HSE06 single point (24 atoms, 15 k-points): 90 s on 16 vCPUs (Intel Xeon).", "Our DFT code, r²SCAN single point with band energies (24 atoms, 50 k-points, bands at 4 k-points): 10 s on 16 vCPUs (Intel Xeon).", "Our DFT code, r²SCAN DFPT Γ-point phonons, permittivity and Born charges with their ground state (24 atoms, 30 k-points, further k-points of its own for the field's response): 36 s on 16 vCPUs (AMD EPYC).", "pydefect, finite-size charge corrections, 14 runs: 2 to 3 s each on 4 vCPUs, summing to 36 s.", "Its runs, timed or not, include those on the perfect crystal, and any on an element, but not those behind its hull of competing phases."]}}